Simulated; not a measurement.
{"formula": "Ba2RuO2Se2", "space_group": "C2/m", "property": "refractive index and optical absorption", "method": {"name": "r²SCAN by independent particles, moved to HSE06's gap, without excitons, local fields, phonons or spin–orbit coupling", "program": "our DFT code", "known_error": "We have no test on magnets, and in our tests on 54 other crystals with direct gaps over 1.2 eV, it missed the refractive index measured below the gap by 3% on average."}, "notes": ["In a magnet one shift for all transitions is crude, and those within an ion's own shell, which colour many such crystals, are missing.", "The onsets share the error of HSE06's gap. In our one test on a magnet of a 4d or 5d metal HSE06's gap was about 2 eV wider than the measured one, and in 44 magnetic insulators of 3d metals it missed by 0.7 eV on average.", "The remaining notes are on the crystal's structure and ground state.", "r²SCAN can choose the wrong magnetic order, or give one to a crystal that really has none."], "caution": "Some of these results are doubtful; see the notes after them.", "values": {"refractive_index_at_long_wavelengths": 2.63, "electronic_permittivity": 6.93, "refractive_index_at_589_nm": 3.14, "refractive_index_at_589_nm_by_polarisation": {"at 20° from a": 2.66, "at 11° from c": 3.24, "along b": 3.52}, "birefringence_at_long_wavelengths": 0.457, "birefringence_at_589_nm": 0.864, "abbe_number": null, "onset_of_direct_absorption_at_1_per_μm_eV": 2.01, "onset_above_band_gap_eV": 0.29, "onset_of_direct_absorption_at_10_per_μm_eV": 2.48, "direct_absorption_at_589_nm_per_μm": 6.1, "efficiency_of_an_ideal_solar_cell_0.5_μm_thick_by_direct_absorption_percent": 18.4}, "structure": {"cell": {"a": 12.358, "b": 4.033, "c": 7.229, "beta": 120.27}, "sites": [["Ba", "4i", 0.19, 0, 0.727], ["Ru", "2a", 0, 0, 0], ["O", "4i", 0.1737, 0, 0.0769], ["Se", "4i", 0.46, 0, 0.7372]], "relaxed_in": "r²SCAN", "starting_structure": "a calculated one from the Alexandria database"}, "ground_state": {"method": "r²SCAN", "program": "our DFT code", "energy_above_hull_meV_per_atom": 57, "magnetic_order": "antiferromagnetic"}, "repeats": [{"of": "an absorption spectrum", "report": ["Where the record gives no value, any figure that this repeat has for it isn't a value either.", "Optical spectrum by independent particles, in VASP with r²SCAN, on the structure that r²SCAN relaxed in our DFT code, without excitons, local fields, phonons or spin–orbit coupling. It takes from our DFT code what the highest bands add to ε₁. VASP's own direct gap at our DFT code's k-point is 1.12 eV, against 1.12 in our DFT code. VASP's spectrum is moved to the first run's gaps in HSE06, which weren't repeated here.", "It gives: Kane energy of the transition across the least direct gap, 0.15 eV; photon energy at which absorption reaches 1 per μm, 2.08 eV; height of the onset of absorption above the band gap, 0.36 eV; absorption coefficient at 589 nm, 3.04 per μm; spread of the onset of absorption between polarisations, 0.28 eV; electronic permittivity by independent particles, 6.94; limiting solar efficiency of a film 500 nm thick, 16.8%.", "The following aren't converged in VASP, but are given, since they differ from our DFT code's by far more than they change between VASP's k-meshes: absorption coefficient at 589 nm (2.67 per μm on the coarser mesh).", "What follows moves so much on a coarser k-mesh that VASP's result doesn't count as converged, and so it is set aside: refractive index at 589 nm, 3.30 (3.16 on the coarser); birefringence at 589 nm, 0.962 (0.802 on the coarser); long-wave birefringence by independent particles, 0.450 (0.441 on the coarser).", "A run of VASP's spectrum on a denser k-mesh didn't finish."]}], "notes_on_the_results": {"notes": ["Every transition is moved up by 0.89 eV, which makes the least direct gap 2.01 eV, as in HSE06. The band gap in HSE06 is 1.72 eV, and without phonons nothing is absorbed between the two.", "The transition across r²SCAN's least direct gap is weak: its Kane energy 2|p|²/m is 0.15 eV, as a mean over polarisations. The first transition at that point whose mean Kane energy is 1 eV or more lies 1.39 eV higher.", "Some polarisation reaches 1 per μm at 2.01 eV, and at 2.32 eV all of them do, a spread of 0.30 eV. The first polarisation lies at 16° from c and the last at 22° from a, 86° apart.", "Up to 9 eV, the mean ε₂, smoothed by 0.1 eV, has peaks of 7.4 at 3.3 eV, 7.5 at 4.0 eV, 5.9 at 4.9 eV and 7.0 at 7.0 eV.", "Light of 589 nm lies above the direct gap, so the index there is the real part of a complex one, which we haven't tested and which can change fast with the wavelength. The mean index rises by 0.2439 from 656 to 486 nm, for an Abbe number of 8.8, which doesn't count, since the crystal absorbs at or near those wavelengths.", "Sunlight (AM1.5G) offers 21.8 mA/cm² above the band gap of 1.72 eV, of which a film 500 nm thick on a mirror, with no reflection at its front, absorbs 14.1 by direct transitions. With only the radiative loss of a perfect absorber with that gap, a film's efficiency would be 18.4%.", "The remaining notes are on the crystal's structure and ground state.", "Without a U, the gap in r²SCAN of a compound with moments on an open d shell can be several times too narrow.", "The ground state leaves out spin–orbit coupling, which is strong on Ru, and can change or remove the moments, and with them the order and any gap."]}, "run_times": {"this_property": ["Our DFT code, HSE06 single point with band energies, 2 runs (14 atoms, 36 k-points, spin-polarised): 48 s (bands at 1 k-point) and 55 s (bands at 11 k-points) on 16 vCPUs (AMD EPYC).", "Our DFT code, r²SCAN single point with independent-particle optics, 2 runs (14 atoms, 144 k-points, spin-polarised): 39 s (1 k-point for the optics, 51 empty bands) and 19 min (89 empty bands, k·p interpolation between the k-points) on 16 vCPUs (AMD EPYC).", "Together these used 5.8 vCPU-hours."]}}